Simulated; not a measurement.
{"material": "amorphous SiO₂/largely crystalline HfO₂ with an oxide layer of 75% Mo and 25% Ta", "family": "dipole layers between amorphous silica and largely crystalline hafnia", "design": {"dopant": "Ta", "codopant": "Mo", "share": 75}, "added_cations_1e14_per_cm2": {"Mo": 5.44, "Ta": 1.81}, "method": "Learned potentials made this structure. NEP89 quenched the two films, and PET-MAD relaxed them, and then, with every mass set to 25 u, melted the middle of the stack at 5000 K, held it at 3200 K for 4.5 ps, cooled it to 1400 K in 9 ps and then to 100 K, and relaxed it. r²SCAN at 500 eV (PAW, Γ point, dipole correction) then relaxed it for up to 12 steps, towards 0.12 eV/Å. Atoms tagged 0 stayed where the potentials put them, and those tagged 2 moved as one body. The undoped stacks' and crystalline oxides' values were calculated beforehand in the DFT code, with the same PAW files. A threshold shift is the vacuum step of a blank, which is the same stack with a layer of HfO₂, less this stack's.", "check_against_measurements": "This method missed its check: for six elements, differences between mean shifts were 0.32 V off, where 0.25 was allowed and predicting no change gives 0.44. That supports a large change's direction, and not its size. The other quantities are unchecked. No measured shift was compared for Mo.", "limits": "There is no silicon channel, gate metal or fixed charge, and the layer was put at the interface by hand. The potentials have no explicit long-range electrostatics. PET-MAD's energies favour large dipoles more than r²SCAN's do, so it probably exaggerates differences between layers. The slab's free faces can set its gap. The melt's height is fixed by an assumed volume for each oxide, which the added thickness mostly repeats.", "note": "This is one small glass. Its step scatters from glass to glass by 0.6 to 1.2 V, depending on the layer, so only the mean of many is a prediction. A state's shares are as the DFT code divides it among the atoms, and another division would give other shares.", "zero_of_the_shifts": "The blank only adds HfO₂ to HfO₂, which should shift nothing, yet its vacuum step lies 0.26 ± 0.05 V from that of the stack with no layer, for an unknown cause. So the zero of these shifts is unsure by about that much, and those from the blank were mostly more negative than the measured ones.", "threshold_shift_of_all_cells_V": {"mean": -0.42, "standard_error": 0.08, "cells": 127, "mean_from_the_stack_with_no_layer": -0.156}, "r2SCAN": {"vacuum_step_hafnia_less_silica_eV": -1.44, "slab_gap_eV": 2.69, "highest_filled_state_shares": {"O": 0.95, "Si": 0.0, "Hf": 0.04, "Mo": 0.0, "Ta": 0.0}, "lowest_empty_state_shares": {"O": 0.34, "Si": 0.0, "Hf": 0.02, "Mo": 0.62, "Ta": 0.02}, "threshold_shift_V": -0.414, "largest_force_left_eV_per_angstrom": 0.328, "dopants": {"Mo": {"effective_coordination_number": 4.06, "oxygen_bond_angstrom": 1.797, "share_of_its_oxygens_on_Si": 0.12, "share_of_its_oxygens_on_Hf": 0.33}, "Ta": {"effective_coordination_number": 5.0, "oxygen_bond_angstrom": 1.962, "share_of_its_oxygens_on_Si": 0.09, "share_of_its_oxygens_on_Hf": 0.36}}, "Si_O_Si_bridges": 46, "oxygens_on_one_Si": 4, "O_O_bonds": 0}, "structure_from_the_learned_potentials": {"cell_angstrom": [10.5, 10.5, 30.0], "elements": "O O O O O O O O O O Si O O Si O Si O Si Si Si O O Si O Si Si O O O O O O O O O Si Si Si Si O O O O Si Si Si Si O O O O O O Si O Si Si Si O Si Si O O O Si O O O O O O O Hf O O Hf O O O Hf Hf O Hf O Hf Hf Hf Hf O Hf O O Hf O O O Hf Hf Hf O O O O O O O O O O O O Hf Hf O Hf Hf O O O Hf O O Hf O O O O O Hf O O O O O O Hf O O Hf O O O O Hf O Mo O O O Mo O O O O O O Mo O Mo O O O O Ta O O Ta Mo O O O O O O Mo", "tags": "0000001010011001100101110011100000010111111100110101001010111010101111111112112222111122112121221122222111122212112212111111212121221221221122221111111111111111111111111111111", "positions_angstrom": [[5.554, 1.892, 5.982], [6.562, 4.452, 5.474], [10.26, 9.547, 7.419], [0.335, 1.472, 8.538], [4.855, 10.169, 7.346], [3.696, 0.195, 5.006], [8.464, 4.801, 11.472], [0.95, 10.071, 5.093], [2.404, 10.179, 11.923], [6.982, 8.707, 7.447], [5.445, 3.518, 6.276], [3.19, 7.699, 12.918], [4.946, 1.314, 10.866], [2.313, 3.588, 5.91], [0.058, 5.784, 7.685], [3.596, 7.084, 9.473], [1.081, 6.002, 12.454], [0.138, 5.9, 6.07], [1.889, 1.726, 8.142], [3.455, 8.91, 11.868], [4.656, 7.613, 8.252], [2.244, 6.241, 9.015], [2.428, 6.312, 13.342], [0.122, 4.338, 9.856], [2.177, 0.62, 5.466], [10.296, 10.442, 8.748], [8.069, 3.686, 9.149], [2.762, 2.16, 12.234], [9.13, 2.338, 11.029], [8.821, 9.131, 5.389], [3.919, 3.954, 5.818], [5.776, 3.847, 7.866], [0.394, 7.495, 5.721], [2.238, 0.575, 7.074], [6.264, 9.827, 5.206], [5.802, 10.448, 11.042], [7.304, 8.705, 5.834], [3.534, 2.101, 10.8], [0.656, 5.765, 9.176], [0.9, 2.249, 17.349], [8.873, 0.12, 9.508], [6.609, 5.712, 9.891], [3.243, 8.416, 10.319], [4.267, 4.818, 11.521], [7.601, 5.665, 5.916], [6.919, 4.729, 8.67], [8.797, 0.761, 11.016], [4.96, 9.504, 12.082], [7.612, 5.646, 7.539], [4.256, 6.156, 10.622], [9.173, 5.46, 5.47], [0.734, 8.447, 12.094], [2.057, 3.175, 7.457], [10.387, 9.056, 5.877], [0.824, 9.765, 9.803], [5.102, 0.3, 5.862], [6.954, 5.407, 11.455], [5.566, 8.991, 8.212], [3.409, 5.048, 12.896], [0.876, 9.877, 11.419], [9.148, 3.791, 10.359], [7.103, 7.134, 5.379], [5.782, 4.4, 11.954], [1.957, 2.213, 5.043], [0.065, 7.05, 11.769], [1.336, 4.87, 5.56], [5.897, 9.586, 9.672], [9.141, 7.254, 12.49], [3.747, 3.68, 10.516], [10.435, 6.836, 10.172], [2.739, 1.562, 9.502], [7.31, 0.346, 11.551], [5.036, 2.759, 19.489], [1.346, 1.669, 21.293], [8.411, 6.873, 21.31], [1.361, 7.188, 23.462], [3.282, 9.491, 19.236], [8.367, 4.304, 21.16], [8.36, 5.822, 24.938], [10.111, 4.523, 24.567], [4.863, 1.939, 23.465], [4.863, 5.82, 24.934], [10.054, 5.489, 20.857], [8.407, 1.589, 21.337], [1.335, 2.867, 19.467], [8.239, 8.124, 19.616], [6.609, 9.772, 24.564], [6.614, 4.526, 24.565], [6.568, 6.788, 19.452], [6.616, 0.178, 20.906], [6.609, 8.299, 23.172], [8.536, 3.279, 17.513], [1.36, 1.937, 23.466], [1.209, 6.911, 21.117], [1.36, 8.628, 24.987], [8.359, 0.57, 24.941], [4.902, 8.183, 19.648], [10.167, 0.045, 20.927], [10.109, 9.774, 24.565], [3.112, 3.049, 23.18], [10.111, 3.049, 23.179], [8.358, 8.629, 24.984], [4.864, 3.379, 24.991], [6.651, 1.535, 19.388], [1.494, 9.644, 21.019], [4.871, 6.868, 21.371], [4.601, 4.394, 20.635], [4.857, 0.57, 24.937], [10.111, 8.299, 23.175], [3.111, 8.3, 23.175], [1.404, 4.354, 20.906], [8.36, 7.187, 23.459], [3.011, 5.64, 20.896], [8.349, 9.575, 21.145], [4.86, 7.188, 23.46], [3.112, 4.523, 24.567], [3.133, 1.892, 19.402], [1.362, 5.818, 24.935], [4.831, 2.802, 17.395], [6.552, 5.443, 20.867], [10.065, 0.21, 11.896], [10.005, 4.026, 19.266], [1.618, 8.33, 19.326], [3.212, 6.946, 19.45], [8.362, 3.38, 24.991], [6.602, 9.321, 19.375], [10.108, 5.77, 22.979], [7.565, 5.755, 17.087], [8.361, 1.937, 23.466], [4.908, 1.688, 21.294], [1.36, 3.377, 24.994], [3.103, 0.521, 22.98], [6.704, 4.036, 19.354], [3.111, 5.772, 22.98], [10.106, 0.521, 22.981], [3.152, 0.35, 20.841], [4.86, 8.628, 24.988], [6.608, 0.522, 22.98], [8.306, 2.787, 19.724], [4.849, 9.639, 21.173], [1.358, 0.569, 24.939], [6.612, 5.772, 22.977], [6.614, 3.05, 23.177], [3.109, 9.775, 24.565], [1.089, 9.973, 17.764], [2.132, 2.563, 13.964], [6.186, 7.283, 14.96], [10.128, 8.878, 19.558], [2.631, 3.764, 15.518], [8.101, 9.748, 16.345], [8.109, 8.304, 17.366], [8.487, 5.912, 14.624], [0.644, 3.288, 13.663], [4.051, 5.553, 16.692], [5.892, 4.552, 15.404], [4.466, 2.322, 14.559], [4.523, 3.514, 15.804], [9.763, 0.26, 15.729], [7.855, 7.225, 13.821], [8.671, 0.303, 17.839], [2.086, 6.28, 14.906], [2.135, 4.455, 18.3], [8.336, 8.803, 14.63], [2.045, 5.616, 16.784], [5.145, 7.828, 17.542], [9.376, 6.299, 18.991], [5.79, 6.463, 16.554], [10.494, 0.738, 17.338], [10.196, 1.407, 19.342], [6.726, 6.722, 12.386], [1.774, 1.094, 14.708], [6.559, 10.37, 16.128], [1.511, 7.164, 17.57], [10.482, 5.103, 16.567], [9.095, 4.95, 17.631]]}, "structure_after_r2SCAN": {"cell_angstrom": [10.5, 10.5, 30.0], "elements": "O O O O O O O O O O Si O O Si O Si O Si Si Si O O Si O Si Si O O O O O O O O O Si Si Si Si O O O O Si Si Si Si O O O O O O Si O Si Si Si O Si Si O O O Si O O O O O O O Hf O O Hf O O O Hf Hf O Hf O Hf Hf Hf Hf O Hf O O Hf O O O Hf Hf Hf O O O O O O O O O O O O Hf Hf O Hf Hf O O O Hf O O Hf O O O O O Hf O O O O O O Hf O O Hf O O O O Hf O Mo O O O Mo O O O O O O Mo O Mo O O O O Ta O O Ta Mo O O O O O O Mo", "tags": "0000001010011001100101110011100000010111111100110101001010111010101111111112112222111122112121221122222111122212112212111111212121221221221122221111111111111111111111111111111", "positions_angstrom": [[5.554, 1.892, 5.982], [6.562, 4.452, 5.474], [10.26, 9.547, 7.419], [0.335, 1.472, 8.538], [4.855, 10.169, 7.346], [3.696, 0.195, 5.006], [8.484, 4.741, 11.468], [0.95, 10.071, 5.093], [2.406, 10.171, 11.904], [6.982, 8.707, 7.447], [5.445, 3.518, 6.276], [3.228, 7.683, 12.863], [4.993, 1.319, 10.791], [2.313, 3.588, 5.91], [0.058, 5.784, 7.685], [3.606, 7.072, 9.448], [1.056, 6.03, 12.537], [0.138, 5.9, 6.07], [1.889, 1.726, 8.142], [3.462, 8.914, 11.83], [4.656, 7.613, 8.252], [2.291, 6.19, 8.972], [2.488, 6.295, 13.288], [0.145, 4.323, 9.837], [2.177, 0.62, 5.466], [10.296, 10.442, 8.748], [8.077, 3.683, 9.13], [2.849, 2.152, 12.189], [9.17, 2.315, 10.988], [8.821, 9.131, 5.389], [3.919, 3.954, 5.818], [5.776, 3.847, 7.866], [0.394, 7.495, 5.721], [2.238, 0.575, 7.074], [6.264, 9.827, 5.206], [5.822, 10.447, 11.02], [7.304, 8.705, 5.834], [3.579, 2.096, 10.741], [0.703, 5.739, 9.153], [1.082, 2.184, 17.183], [8.869, 0.109, 9.499], [6.65, 5.714, 9.901], [3.232, 8.399, 10.292], [4.287, 4.787, 11.435], [7.601, 5.665, 5.916], [6.919, 4.729, 8.67], [8.803, 0.748, 11.005], [4.961, 9.518, 12.054], [7.612, 5.646, 7.539], [4.286, 6.152, 10.589], [9.173, 5.46, 5.47], [0.745, 8.448, 12.127], [2.057, 3.175, 7.457], [10.387, 9.056, 5.877], [0.813, 9.754, 9.807], [5.102, 0.3, 5.862], [6.976, 5.339, 11.456], [5.566, 8.991, 8.212], [3.41, 5.01, 12.798], [0.873, 9.865, 11.423], [9.17, 3.769, 10.327], [7.103, 7.134, 5.379], [5.784, 4.32, 11.873], [1.957, 2.213, 5.043], [0.081, 7.059, 11.752], [1.336, 4.87, 5.56], [5.922, 9.567, 9.668], [9.067, 7.291, 12.23], [3.761, 3.67, 10.414], [10.559, 6.831, 10.157], [2.744, 1.528, 9.488], [7.319, 0.345, 11.55], [5.154, 2.604, 19.223], [1.46, 1.508, 21.003], [8.384, 6.715, 20.937], [1.462, 7.018, 23.148], [3.357, 9.377, 18.956], [8.449, 4.157, 20.845], [8.462, 5.652, 24.624], [10.212, 4.353, 24.253], [4.965, 1.769, 23.151], [4.965, 5.65, 24.62], [10.173, 5.313, 20.583], [8.522, 1.424, 21.03], [1.476, 2.725, 19.263], [8.395, 7.978, 19.271], [6.71, 9.602, 24.25], [6.715, 4.356, 24.251], [6.588, 6.522, 18.819], [6.739, 0.014, 20.619], [6.711, 8.129, 22.858], [8.771, 3.094, 17.277], [1.462, 1.767, 23.152], [1.295, 6.753, 20.794], [1.461, 8.458, 24.673], [8.46, 0.4, 24.627], [4.957, 8.097, 19.347], [10.252, -0.099, 20.633], [10.21, 9.604, 24.251], [3.213, 2.879, 22.866], [10.213, 2.879, 22.865], [8.459, 8.459, 24.67], [4.966, 3.209, 24.677], [6.769, 1.372, 19.107], [1.585, 9.501, 20.755], [5.077, 6.73, 21.011], [4.74, 4.244, 20.377], [4.959, 0.4, 24.623], [10.212, 8.129, 22.861], [3.212, 8.13, 22.861], [1.471, 4.178, 20.777], [8.462, 7.017, 23.146], [3.083, 5.412, 20.516], [8.475, 9.405, 20.849], [4.961, 7.018, 23.146], [3.214, 4.353, 24.253], [3.26, 1.746, 19.137], [1.463, 5.648, 24.621], [5.022, 2.563, 17.149], [6.659, 5.319, 20.51], [10.058, 0.19, 11.893], [10.179, 3.87, 19.052], [1.706, 8.195, 19.083], [3.312, 6.845, 19.195], [8.463, 3.21, 24.677], [6.716, 9.109, 19.152], [10.21, 5.6, 22.665], [8.023, 5.641, 16.76], [8.462, 1.767, 23.153], [5.026, 1.529, 21.004], [1.462, 3.207, 24.68], [3.205, 0.351, 22.666], [6.805, 3.879, 19.035], [3.212, 5.602, 22.666], [10.208, 0.351, 22.668], [3.252, 0.205, 20.552], [4.962, 8.458, 24.674], [6.71, 0.352, 22.666], [8.412, 2.641, 19.414], [4.938, 9.506, 20.888], [1.459, 0.399, 24.625], [6.714, 5.601, 22.663], [6.715, 2.88, 22.864], [3.211, 9.605, 24.251], [1.181, 9.908, 17.485], [2.361, 2.534, 13.964], [6.535, 7.14, 15.03], [10.232, 8.75, 19.25], [2.873, 3.741, 15.526], [8.227, 9.676, 16.088], [8.045, 8.188, 17.103], [8.9, 5.87, 14.417], [0.833, 3.222, 13.787], [4.351, 5.444, 16.728], [6.202, 4.543, 15.453], [4.67, 2.5, 14.296], [4.799, 3.527, 15.69], [9.849, 0.278, 15.495], [8.005, 7.112, 13.777], [8.845, 0.086, 17.651], [2.353, 6.236, 14.884], [2.418, 4.44, 18.379], [8.594, 8.746, 14.455], [2.316, 5.531, 16.702], [5.123, 7.906, 17.242], [9.573, 6.152, 18.738], [6.082, 6.459, 16.726], [10.614, 0.694, 17.097], [10.308, 1.296, 19.087], [6.732, 6.565, 12.482], [2.083, 1.041, 14.7], [6.749, 10.407, 15.81], [1.581, 7.064, 17.355], [10.882, 4.87, 16.394], [9.411, 4.764, 17.37]]}, "run_times": ["melt and quench of 2 cells with the learned potential PET-MAD, 64 runs (175 atoms): 2,414 to 6,155 s each on 4 vCPUs (AMD EPYC, Intel Xeon).", "r²SCAN relaxation, 128 runs (175 atoms): 132 to 1,248 s each on 16 vCPUs (AMD EPYC, Intel Xeon).", "HSE06 single point, 4 runs (175 atoms): 655 to 1,782 s each on 16 vCPUs (AMD EPYC, Intel Xeon)."]}